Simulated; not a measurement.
{"formula": "CoSi2", "space_group": "Fm-3m", "property": "dilute substitutional solute", "of": {"solute": "Sb"}, "method": {"name": "r²SCAN supercell, relaxed in a fixed cell and corrected for its strain", "program": "dft", "known_error": "In pure non-magnetic metals, plain r²SCAN missed 22 measured heats of solution by 0.13 eV on average and up to 0.5, 32 changes of volume by 0.6 Å³ and up to 3.8, with transition metals' the worst, and 18 bindings with a vacancy by 0.07 eV and up to 0.2, and all three heats at saturation were 0.3 to 0.7 eV too high; no compound was checked."}, "notes": ["One atom of Sb took the place of one of Si or Co in a supercell of 60 atoms that repeats every 9.9 Å, and the atoms were relaxed in the fixed cell. Each of two unlike sites was calculated.", "No site between the atoms was calculated. Each relaxation kept its starting symmetry, so a lower form with less would have been missed. Zero-point motion and the entropy of vibrations are left out."], "caution": "Some of these results are doubtful; see the notes after them.", "values": {"replaces": "Si", "heat_of_solution_from_its_element_eV": 1.48, "chemical_potential_of_the_replaced_atom_for_that_heat_from_its_element_eV": -0.25, "heat_of_solution_at_saturation_eV": 1.48, "change_of_volume_Å3_per_solute_atom": 10.0, "strongest_binding_with_a_neighbouring_vacancy_that_is_not_rare_at_that_chemical_potential_eV": 0.57, "that_vacancy_is_of": "Co"}, "structure": {"cell": {"a": 5.315}, "sites": [["Co", "4a", 0, 0, 0], ["Si", "8c", 0.25, 0.25, 0.25]], "relaxed_in": "r²SCAN", "starting_structure": "a measured one from the Crystallography Open Database"}, "ground_state": {"method": "r²SCAN", "program": "dft", "energy_above_hull_meV_per_atom": 0, "magnetic_order": "none"}, "notes_on_the_results": {"notes": ["Its heat of solution on Si is 1.48 eV, counted from rhombohedral Sb (space group R-3m). That is for the growth of the host that favours the solute most, with a chemical potential, counted from the element at 0 K, of −0.25 eV for Si, in equilibrium with solid CoSi from the Materials Project. It would be 2.69 eV on Co, in the growth that favours each. So those differences aren't site preferences. In a growth in which the host is poorest in Si, the Sb prefers the site of Si to that of Co by 1.71 eV. In a growth in which the host is poorest in Co, the Sb prefers the site of Si to that of Co by 0.97 eV. None of the compounds of Sb that were calculated would form first in that growth, so the heat at saturation is the same. The higher that is, the less dissolves.", "Relaxing moves the nearest atoms: 4 Co by 0.09 Å outwards on average; 6 Si by 0.09 Å outwards on average. By the cell's stress and the host's bulk modulus, each atom of Sb would swell the crystal by 10.0 Å³, or 80% of a mean atom's volume. For the fixed cell's strain, 0.05 eV has been taken off its energy there. For so large a misfit, larger cells changed the heats by up to 0.2 eV in our tests. No moment was put on the solute.", "Its binding energy with a vacancy of Co at 2.30 Å is 0.57 eV, so they attract. There the Sb, which is on Si, moves 0.30 Å towards the empty site. With other neighbours it is 0.32 eV for Si at 2.66 Å. Each is counted from the solute and the vacancy in cells of their own, with every cell corrected for its strain. A lone vacancy takes 1.30 eV on Co and 2.09 eV on Si, in the growth for which the heat of solution is given. A kind that takes over 0.3 eV more than the cheapest is rare, and its binding doesn't count."]}, "run_times": {"this_property": ["Choice of a supercell: 4 s on 16 vCPUs (Intel Xeon).", "r²SCAN single point, 7 runs: from 14 s (3 atoms, 3,840 k-points) to 9.5 min (59 atoms, 192 k-points) on 4 vCPUs, summing to 16 min.", "r²SCAN single point, 8 runs: from 32 s (60 atoms, 3×3×3 k-mesh, spin-polarised) to 3.7 min (59 atoms, 192 k-points) on 16 vCPUs (AMD EPYC), summing to 12 min.", "r²SCAN relaxation in a fixed cell, 9 runs (3×3×3 k-mesh): from 21 s (60 atoms, 4 steps) to 72 s (59 atoms, 5 steps) on 16 vCPUs (AMD EPYC), summing to 6.3 min.", "r²SCAN relaxation in a fixed cell (59 atoms, 3×3×3 k-mesh, 4 steps): 3 s on one H100 GPU.", "r²SCAN relaxation in a fixed cell, 2 runs (60 atoms, 3×3×3 k-mesh): 65 s (5 steps) and 79 s (4 steps) on 4 vCPUs.", "Together these used 6.2 vCPU-hours and 3 s of an H100.", "Its runs, timed or not, include those on the perfect crystal, but not any shared ones behind its elements' energies and its competing phases."]}}